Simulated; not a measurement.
{"material": "A stack of α-In₂Se₃-type Ga₂Se₃ (fourfold side down), α-In₂Se₃-type Ga₂Se₃ (fourfold side up) and α-In₂Se₃-type Ga₂Se₃ (fourfold side down), from the bottom, stacked as AbBcA BcAaB AbBcA", "series": ["3 layers of α-In₂Se₃-type Ga₂Se₃: the stacking changes"], "method": "Plane-wave PAW DFT in VASP, with static nuclei and a dipole correction, for a free-standing stack. It's relaxed in r²SCAN+rVV10 at 480 eV and 12×12 k-points, and again in each of rev-vdW-DF2, optB86b-vdW and LDA, on that method's own lattice. The lattice is the lone layer's. HSE06-D3(BJ) gives single points on the r²SCAN+rVV10 structures, at 350 eV and 6×6 k-points. Levels are generalised Kohn–Sham ones, on the mesh and the lines of symmetry, or for HSE06 on its mesh and at the main method's edges and valleys. Spin–orbit coupling is left out unless it's named, and starts with spin were tried in r²SCAN+rVV10. Each layer's type of structure is assumed, and it may never have been made in that form. The stacking is chosen, and keeps its threefold symmetry. It needn't be the lowest. The FFT grids are set by hand, so that compared runs share them, and VASP warns wherever one is under its accurate size.", "definitions": "A stacking's letters are its planes' sites from the bottom, with capitals for the anions and a space between layers. Two layers are parallel if the sites run the same way from the first plane of each to its second. The binding energy is against the layers alone on the same lattice, per area of one interface, and a spacing is between the facing planes of atoms. The potential's step is the electrostatic potential in the vacuum above less that below, and so is positive where the dipole points up. An electron's vacuum level is that much higher below than above. The polarisation is the dipole per area, which is ε₀ times the step. The moved electrons are those that cross the middle of a gap as the layers are put together.", "known_errors": ["Against measurements, r²SCAN+rVV10's mean absolute error, as a share of their mean, is 16% for the steps of BN's and four dichalcogenides' parallel stacks of 2 to 6 layers (chiefly Wang et al., arXiv:2108.07659, and Cao et al., arXiv:2407.20303; 14 values, mostly too low; 18% in changes between like cases, with 13 of 16 the right way; mark met); 0.3% for hexagonal layers' lattice constants, against their bulk crystals' (11 values, mostly too high; 2.2% in changes between like cases, with 53 of 53 the right way; mark met); 1.6% for the distances between layers' middles, against their bulk crystals' (13 values, mostly too high; 3.4% in changes between like cases, with 67 of 67 the right way; mark met). The marks are our own, and were set beforehand.", "r²SCAN+rVV10's steps are 10% off measured ones in bilayers and 20% in thicker stacks, for BN and dichalcogenides. It puts MoS₂'s above those of WS₂, MoSe₂ and WSe₂, where the one study of all four puts it lowest.", "The LDA has no long-range dispersion. Its binding energies in an early sample of bilayers differ from r²SCAN+rVV10's by 34% (144 cases, mostly below, and 50% at worst).", "Band edges and gaps weren't checked against measurements. These methods' gaps, HSE06's included, are usually under a free layer's quasiparticle gap."], "layers": [{"layer": "α-In₂Se₃-type Ga₂Se₃ (fourfold side down)", "structure": "of α-In₂Se₃'s type", "r²SCAN+rVV10": {"own_lattice_constant_A": 3.776, "strain_percent": 0.0, "size_of_its_own_step_V": 1.285}}, {"layer": "α-In₂Se₃-type Ga₂Se₃ (fourfold side up)", "structure": "of α-In₂Se₃'s type", "r²SCAN+rVV10": {"own_lattice_constant_A": 3.776, "strain_percent": 0.0, "size_of_its_own_step_V": 1.285}}], "each_layer_against_the_one_below": ["parallel", "parallel"], "lattice_constant_A": {"r²SCAN+rVV10": 3.776, "rev-vdW-DF2": 3.808, "optB86b-vdW": 3.8, "LDA": 3.736}, "binding_energy_meV_per_A2": {"r²SCAN+rVV10": 16.3, "LDA": 10.11}, "spacings_from_the_bottom_A": {"r²SCAN+rVV10": [3.185, 3.311], "rev-vdW-DF2": [3.027, 3.252], "optB86b-vdW": [3.035, 3.248], "LDA": [2.901, 3.141]}, "potential's_step_mV": {"r²SCAN+rVV10": -1286.4, "rev-vdW-DF2": -1103.4, "optB86b-vdW": -1118.0, "LDA": -1210.0, "HSE06-D3(BJ)": -1329.6}, "methods_agree_on_its_sign": "yes", "polarisation_pC_per_m": {"r²SCAN+rVV10": -11.39, "rev-vdW-DF2": -9.77, "optB86b-vdW": -9.899, "LDA": -10.714, "HSE06-D3(BJ)": -11.773}, "rise_of_the_mean_potential_at_the_atoms_from_each_layer_to_the_next_mV": {"r²SCAN+rVV10": [5.3, -10.5], "rev-vdW-DF2": [3.0, -13.4], "rev-vdW-DF2 with spin–orbit coupling": [3.0, -13.3], "optB86b-vdW": [2.9, -12.9], "LDA": [1.8, -16.6], "HSE06": [7.0, -8.8]}, "electrons_moved_up_across_each_gap_1e12_per_cm2": {"r²SCAN+rVV10": [-0.01, 0.04]}, "gap_eV": {"r²SCAN+rVV10": 1.208, "rev-vdW-DF2": 0.608, "rev-vdW-DF2 with spin–orbit coupling": 0.599, "optB86b-vdW": 0.659, "LDA": 0.706, "HSE06": 1.607}, "valence_and_conduction_edges_against_the_vacuum_above_eV": {"r²SCAN+rVV10": [-6.352, -5.144], "rev-vdW-DF2": [-6.15, -5.542], "rev-vdW-DF2 with spin–orbit coupling": [-6.129, -5.53], "optB86b-vdW": [-6.113, -5.454], "LDA": [-6.132, -5.425], "HSE06": [-6.6, -4.992]}, "their_places": {"r²SCAN+rVV10": ["0.32 of the way from Γ to M, with 52%, 48% and 1% on the layers from the bottom", "Γ, with 18%, 45% and 37% on the layers from the bottom"], "rev-vdW-DF2 with spin–orbit coupling": ["0.33 of the way from Γ to M, with 50%, 49% and 1% on the layers from the bottom", "Γ, with 25%, 42% and 33% on the layers from the bottom"], "HSE06": ["0.32 of the way from Γ to M, with 52%, 47% and 0% on the layers from the bottom", "Γ, with 18%, 45% and 37% on the layers from the bottom"]}, "r²SCAN+rVV10_structure": {"cell_A": [[3.2704, -1.8882, 0.0], [3.2704, 1.8882, 0.0], [0.0, 0.0, 40.0]], "fractional_positions": {"Se": "0.0000 0.0000 0.1835; 0.3333 0.3333 0.2699; 0.0000 0.0000 0.3407; 0.3333 0.3333 0.4204; 0.0000 0.0000 0.4912; 0.3333 0.3333 0.5775; 0.0000 0.0000 0.6603; 0.3333 0.3333 0.7467; 0.0000 0.0000 0.8175", "Ga": "0.3333 0.3333 0.2118; 0.6667 0.6667 0.3099; 0.6667 0.6667 0.4512; 0.0000 0.0000 0.5493; 0.3333 0.3333 0.6886; 0.6667 0.6667 0.7867"}}, "run_times": ["r²SCAN+rVV10 relaxation in VASP, 2 runs (5 atoms): 292 to 775 s each on 8 vCPUs (AMD EPYC).", "r²SCAN+rVV10 relaxation in VASP (15 atoms): 2,527 s on 32 vCPUs (Intel Xeon).", "r²SCAN+rVV10 relaxation in VASP (5 atoms): 367 s on 16 vCPUs (AMD EPYC).", "r²SCAN+rVV10 single point and bands in VASP (15 atoms): 551 s on 32 vCPUs (AMD EPYC).", "rev-vdW-DF2 relaxation in VASP, 2 runs (5 atoms): 165 to 254 s each on 8 vCPUs (AMD EPYC).", "rev-vdW-DF2 relaxation in VASP (15 atoms): 753 s on 16 vCPUs (Intel Xeon).", "rev-vdW-DF2 single point and bands in VASP (15 atoms): 276 s on 32 vCPUs (Intel Xeon).", "rev-vdW-DF2 single point and bands with spin–orbit coupling in VASP (15 atoms): 1,865 s on 32 vCPUs (Intel Xeon).", "optB86b-vdW relaxation in VASP, 2 runs (5 atoms): 199 to 291 s each on 8 vCPUs (AMD EPYC).", "optB86b-vdW relaxation in VASP (15 atoms): 1,070 s on 16 vCPUs (Intel Xeon).", "optB86b-vdW single point and bands in VASP (15 atoms): 391 s on 32 vCPUs (AMD EPYC).", "LDA relaxation in VASP, 2 runs (5 atoms): 109 to 122 s each on 8 vCPUs (AMD EPYC).", "LDA relaxation in VASP (15 atoms): 654 s on 16 vCPUs (AMD EPYC).", "LDA single point and bands in VASP (15 atoms): 239 s on 32 vCPUs (AMD EPYC).", "r²SCAN+rVV10 single points with spin in VASP (15 atoms): 2,234 s on 32 vCPUs (AMD EPYC).", "r²SCAN+rVV10 single points of the layers, together and alone, in VASP (15 atoms): 796 s on 32 vCPUs (AMD EPYC).", "HSE06-D3(BJ) single point in VASP (15 atoms): 1,682 s on 32 vCPUs (AMD EPYC)."]}